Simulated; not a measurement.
{"material": "amorphous Al₀.₅Ca₀.₅O₀.₇₆N₀.₃₃ on 4H-SiC", "family": "amorphous insulators on GaN and silicon carbide", "design": {"channel": "4H-SiC", "host": "Al", "guest": "Ca", "share": 0.5, "nitrogen": 0.3}, "what": "one cell of amorphous Al₀.₅Ca₀.₅O₀.₇₆N₀.₃₃", "formula": "Al29Ca29N19O44", "method": "Quenched from the melt with the learned potential PET-MAD, which also gave the vibrations, and relaxed with its cell in r²SCAN (our DFT code). The gap with vibrations is from one snapshot, so its difference from the gap at rest is noisy. A gap is at Γ. It passes over one filled level for every 20 anions, and up to as many empty ones that are spread over fewer than ten atoms. Our DFT code is version 0.2.0, and VASP is version 6.6.1, in our patched build r10. PET-MAD gives forces in two ways, as the gradient of its energy and by a quicker direct prediction, which needn't agree with it. This cell was quenched with the gradient, and the glasses in the method's own check against measurements with the direct forces. The optical permittivity is from r²SCAN in VASP.", "check_against_measurements": {"summary": "Barriers for holes were compared with 18 photoemission values from three groups, mostly of simple oxides on GaN. A change of insulator within one group's values was 0.63 eV off, against 1.03 eV for predicting no change, but among the metal oxides alone it was hardly better than predicting no change. Barriers for electrons failed the same check (1.6 eV off, no better than no change), and oxynitrides, the interface's own dipole and the other properties are unchecked.", "properties": {"barrier for holes": {"bar": "missed, with an error in a change of 0.63 eV, where 0.5 was allowed and predicting no change gives 1.03", "least_change_taken_as_resolved": "0.65 eV"}}, "failed": {"barrier for electrons": "an error in a change of 1.63 eV, against a bar of 0.50 and 1.60 for predicting no change"}}, "known_limit": "Against 12 measured cases on GaN and SiC, ten of this method's conduction edges were within about 0.8 eV, as often high as low. MgO's was about 3 eV too low, and that of an oxide of Al and Ti 1.5 eV too high. So a change in the barrier for electrons between insulators was no better than predicting none.", "caveats": ["By our own rule, a cell is partly crystallised if its cations' strongest Bragg peak is over half a perfect crystal's. Glassy ones have 0.15 to 0.4 of it, and some lie between.", "The hybrid's gaps of these glasses can miss those of real films by about 2 eV either way. Silica's is 9.9 eV against a measured 8.9 (Afanas'ev and Stesmans, 2000), and MgO's barriers on GaN are 2.3 eV for holes and 0.1 for electrons, against a measured 1.2 and 2.8 (Supardan and colleagues, 2019)."], "quench_ps": 13.8, "partly_crystallised": false, "density_g_cm3": 2.865, "optical_permittivity_zz": 3.417, "gap_ev": {"r2scan": 2.244, "hse06": 3.013, "dielectric_dependent_pbe0": 4.058, "dielectric_dependent_pbe0_with_vibrations": 4.267}, "cations": {"Al": {"anions_around": 4.0, "median_bond_angstrom": 1.814}, "Ca": {"anions_around": 5.276, "median_bond_angstrom": 2.383}}, "largest_force_left_ev_angstrom": 0.024, "structure_from_learned_potential": {"lattice_angstrom": [[11.945, 0.0, 0.0], [0.0, 11.945, 0.0], [0.0, 0.0, 11.945]], "sites_fractional": [["O", 0.6787, 0.6144, 0.9867], ["Ca", 0.4749, 0.6792, 0.2382], ["O", 0.5972, 0.7382, 0.4946], ["Ca", 0.1651, 0.5847, 0.8888], ["Ca", 0.5303, 0.6306, 0.8451], ["Al", 0.49, 0.8257, 0.5785], ["Al", 0.5303, 0.1485, 0.738], ["O", 0.7287, 0.3427, 0.8217], ["O", 0.2758, 0.4285, 0.5601], ["N", 0.1961, 0.7507, 0.9783], ["Al", 0.3426, 0.7223, 0.0257], ["Al", 0.7361, 0.3716, 0.3782], ["Ca", 0.4053, 0.4179, 0.7127], ["Ca", 0.8672, 0.63, 0.9362], ["Ca", 0.9158, 0.4222, 0.7826], ["O", 0.88, 0.0099, 0.862], ["Al", 0.6596, 0.7638, 0.9971], ["N", 0.8176, 0.3509, 0.5173], ["Al", 0.0867, 0.6244, 0.4009], ["Ca", 0.9877, 0.689, 0.6388], ["O", 0.0405, 0.2887, 0.9025], ["Al", 0.5326, 0.2574, 0.4888], ["Al", 0.3163, 0.388, 0.4187], ["Ca", 0.022, 0.1858, 0.2504], ["Al", 0.9245, 0.4435, 0.4485], ["O", 0.8155, 0.5019, 0.3621], ["Al", 0.2601, 0.1329, 0.3786], ["Ca", 0.4561, 0.6038, 0.5242], ["N", 0.5151, 0.2699, 0.6446], ["O", 0.5932, 0.393, 0.426], ["Ca", 0.9248, 0.9226, 0.0817], ["O", 0.061, 0.756, 0.4679], ["Al", 0.6812, 0.5154, 0.0956], ["N", 0.5635, 0.8534, 0.248], ["O", 0.5415, 0.9408, 0.4976], ["O", 0.5816, 0.1479, 0.1341], ["O", 0.4852, 0.341, 0.2078], ["Al", 0.4807, 0.8774, 0.1116], ["N", 0.5066, 0.7676, 0.0044], ["O", 0.1996, 0.1517, 0.2422], ["N", 0.218, 0.4109, 0.2996], ["O", 0.9592, 0.8038, 0.9162], ["Al", 0.0867, 0.3908, 0.0036], ["Al", 0.1321, 0.2698, 0.7855], ["Ca", 0.6728, 0.4154, 0.6484], ["Ca", 0.9324, 0.834, 0.3603], ["O", 0.119, 0.9816, 0.9899], ["Ca", 0.2584, 0.0377, 0.8575], ["O", 0.2185, 0.661, 0.3324], ["O", 0.1182, 0.1289, 0.7569], ["O", 0.9046, 0.1168, 0.1216], ["O", 0.8262, 0.5166, 0.1197], ["Al", 0.6133, 0.2873, 0.1663], ["O", 0.6596, 0.3709, 0.0443], ["Ca", 0.2427, 0.8312, 0.4259], ["Al", 0.7221, 0.8294, 0.2286], ["Ca", 0.4921, 0.0534, 0.355], ["N", 0.0362, 0.5258, 0.5118], ["N", 0.0193, 0.5727, 0.2671], ["O", 0.8436, 0.5846, 0.7442], ["O", 0.5333, 0.7933, 0.7165], ["Ca", 0.1333, 0.7111, 0.1628], ["O", 0.545, 0.5415, 0.6807], ["Al", 0.144, 0.4821, 0.6105], ["Al", 0.3628, 0.5025, 0.0012], ["O", 0.2801, 0.2823, 0.7878], ["O", 0.3437, 0.8287, 0.1474], ["O", 0.0054, 0.5001, 0.9428], ["N", 0.3811, 0.2363, 0.4252], ["O", 0.3586, 0.1883, 0.0039], ["O", 0.7437, 0.8498, 0.0846], ["Ca", 0.7397, 0.0995, 0.2619], ["O", 0.314, 0.9974, 0.353], ["N", 0.3371, 0.5914, 0.1258], ["N", 0.65, 0.1626, 0.4469], ["Al", 0.6033, 0.3374, 0.9072], ["Al", 0.5228, 0.4467, 0.3022], ["Ca", 0.734, 0.9784, 0.5692], ["O", 0.3552, 0.6141, 0.8979], ["Al", 0.3385, 0.3092, 0.9216], ["N", 0.7404, 0.2945, 0.2478], ["O", 0.0797, 0.3634, 0.6845], ["N", 0.8626, 0.8451, 0.6714], ["O", 0.4093, 0.0635, 0.7519], ["Ca", 0.3118, 0.1743, 0.6182], ["Al", 0.0719, 0.4258, 0.2669], ["Al", 0.8516, 0.8685, 0.8221], ["O", 0.6029, 0.5391, 0.216], ["Ca", 0.3028, 0.291, 0.1699], ["Al", 0.7748, 0.2047, 0.523], ["Al", 0.8679, 0.5812, 0.247], ["Al", 0.6153, 0.8537, 0.3998], ["O", 0.5669, 0.1885, 0.8927], ["O", 0.819, 0.7189, 0.2503], ["N", 0.2384, 0.4051, 0.9911], ["Ca", 0.2775, 0.75, 0.7257], ["Al", 0.2889, 0.5439, 0.2678], ["O", 0.9956, 0.3373, 0.3639], ["N", 0.3551, 0.7655, 0.5574], ["Al", 0.4956, 0.1305, 0.0149], ["N", 0.8708, 0.1215, 0.6033], ["N", 0.4065, 0.5149, 0.3639], ["Ca", 0.7132, 0.7133, 0.6748], ["Ca", 0.8503, 0.3251, 0.0988], ["O", 0.1657, 0.1379, 0.4914], ["Al", 0.106, 0.8501, 0.913], ["Ca", 0.0078, 0.9905, 0.6758], ["O", 0.6406, 0.0515, 0.7252], ["O", 0.0399, 0.3481, 0.1379], ["Ca", 0.7807, 0.1479, 0.7835], ["Ca", 0.2146, 0.9703, 0.1669], ["O", 0.4702, 0.9894, 0.0145], ["O", 0.7222, 0.8026, 0.8665], ["Ca", 0.0194, 0.2385, 0.5428], ["Ca", 0.5495, 0.9262, 0.8395], ["Ca", 0.0021, 0.1144, 0.9513], ["O", 0.1488, 0.8851, 0.7742], ["O", 0.1591, 0.5964, 0.704], ["O", 0.0519, 0.8777, 0.2169], ["N", 0.4628, 0.4059, 0.9154], ["N", 0.7539, 0.916, 0.3575]]}, "structure_after_r2scan": {"lattice_angstrom": [[11.739, -0.189, 0.011], [-0.189, 12.383, 0.1], [0.011, 0.1, 11.627]], "sites_fractional": [["O", 0.6695, 0.6178, 0.9811], ["Ca", 0.477, 0.6784, 0.2494], ["O", 0.5852, 0.7405, 0.4837], ["Ca", 0.1641, 0.5795, 0.8959], ["Ca", 0.5326, 0.638, 0.8337], ["Al", 0.4845, 0.8238, 0.5725], ["Al", 0.5336, 0.1523, 0.7425], ["O", 0.732, 0.3455, 0.8218], ["O", 0.2764, 0.4358, 0.5633], ["N", 0.2017, 0.7475, 0.9649], ["Al", 0.3479, 0.717, 0.0191], ["Al", 0.7418, 0.365, 0.3748], ["Ca", 0.4068, 0.416, 0.7139], ["Ca", 0.865, 0.6285, 0.929], ["Ca", 0.9108, 0.4252, 0.7698], ["O", 0.8845, 0.0015, 0.8552], ["Al", 0.6592, 0.7629, 0.9911], ["N", 0.8174, 0.3479, 0.5231], ["Al", 0.0891, 0.6222, 0.4012], ["Ca", 0.9924, 0.6896, 0.6398], ["O", 0.0357, 0.2801, 0.9095], ["Al", 0.5302, 0.2588, 0.4888], ["Al", 0.3154, 0.3885, 0.4218], ["Ca", 0.0076, 0.1949, 0.2507], ["Al", 0.9247, 0.4429, 0.4539], ["O", 0.8159, 0.4974, 0.3622], ["Al", 0.252, 0.1319, 0.3842], ["Ca", 0.4299, 0.6077, 0.5288], ["N", 0.5177, 0.2721, 0.6483], ["O", 0.598, 0.3876, 0.4246], ["Ca", 0.9357, 0.9112, 0.088], ["O", 0.0644, 0.7483, 0.4658], ["Al", 0.6749, 0.5212, 0.0922], ["N", 0.5654, 0.8488, 0.2413], ["O", 0.5421, 0.9392, 0.4957], ["O", 0.5781, 0.152, 0.1405], ["O", 0.4919, 0.3431, 0.2113], ["Al", 0.4755, 0.8749, 0.1099], ["N", 0.504, 0.7766, 0.9946], ["O", 0.1878, 0.1529, 0.247], ["N", 0.2185, 0.4103, 0.2982], ["O", 0.9607, 0.7975, 0.9078], ["Al", 0.0857, 0.385, 0.0019], ["Al", 0.1297, 0.2677, 0.7903], ["Ca", 0.6702, 0.4225, 0.6415], ["Ca", 0.9336, 0.8382, 0.3758], ["O", 0.1167, 0.9695, 0.9937], ["Ca", 0.2586, 0.0359, 0.8636], ["O", 0.2281, 0.6541, 0.3367], ["O", 0.118, 0.1302, 0.7658], ["O", 0.9086, 0.0918, 0.1284], ["O", 0.8227, 0.5317, 0.1157], ["Al", 0.619, 0.2875, 0.1697], ["O", 0.6591, 0.3792, 0.0459], ["Ca", 0.2402, 0.8311, 0.4159], ["Al", 0.7271, 0.8253, 0.2283], ["Ca", 0.4934, 0.0597, 0.359], ["N", 0.0345, 0.5276, 0.5172], ["N", 0.0237, 0.5707, 0.2636], ["O", 0.8391, 0.5859, 0.7359], ["O", 0.5326, 0.7952, 0.7124], ["Ca", 0.1476, 0.7177, 0.1649], ["O", 0.5421, 0.545, 0.6723], ["Al", 0.1435, 0.4832, 0.6158], ["Al", 0.3669, 0.5002, 0.9992], ["O", 0.2801, 0.2812, 0.7901], ["O", 0.3371, 0.8226, 0.1504], ["O", 0.9978, 0.4874, 0.9407], ["N", 0.373, 0.2392, 0.4282], ["O", 0.3542, 0.1888, 0.0102], ["O", 0.7522, 0.837, 0.0806], ["Ca", 0.7444, 0.0949, 0.2482], ["O", 0.311, 0.0051, 0.3547], ["N", 0.3421, 0.5911, 0.1228], ["N", 0.6448, 0.1643, 0.4472], ["Al", 0.6038, 0.3392, 0.907], ["Al", 0.5261, 0.4487, 0.3046], ["Ca", 0.7344, 0.9831, 0.5679], ["O", 0.3587, 0.609, 0.8932], ["Al", 0.339, 0.3084, 0.9264], ["N", 0.756, 0.2909, 0.2418], ["O", 0.0804, 0.3615, 0.6875], ["N", 0.867, 0.8465, 0.6556], ["O", 0.4104, 0.0668, 0.7558], ["Ca", 0.3095, 0.1725, 0.6267], ["Al", 0.0708, 0.4277, 0.2668], ["Al", 0.8553, 0.8653, 0.8126], ["O", 0.6031, 0.5444, 0.2179], ["Ca", 0.3046, 0.2882, 0.1799], ["Al", 0.7705, 0.2064, 0.5278], ["Al", 0.8688, 0.5861, 0.2496], ["Al", 0.613, 0.8582, 0.3943], ["O", 0.5662, 0.194, 0.898], ["O", 0.8225, 0.7193, 0.2637], ["N", 0.2393, 0.403, 0.9925], ["Ca", 0.2755, 0.7537, 0.7344], ["Al", 0.2909, 0.5403, 0.267], ["O", 0.9964, 0.3421, 0.371], ["N", 0.3443, 0.7697, 0.5567], ["Al", 0.4908, 0.1303, 0.0191], ["N", 0.8707, 0.1244, 0.6028], ["N", 0.4091, 0.5112, 0.3674], ["Ca", 0.7126, 0.7156, 0.6586], ["Ca", 0.8516, 0.356, 0.0799], ["O", 0.1579, 0.1283, 0.5025], ["Al", 0.1083, 0.8466, 0.9086], ["Ca", 0.0169, 0.9977, 0.6679], ["O", 0.642, 0.0575, 0.7304], ["O", 0.034, 0.3499, 0.14], ["Ca", 0.7896, 0.1454, 0.7882], ["Ca", 0.216, 0.9766, 0.173], ["O", 0.4615, 0.9928, 0.0201], ["O", 0.723, 0.7978, 0.8561], ["Ca", 0.0203, 0.2416, 0.5432], ["Ca", 0.5445, 0.9265, 0.8359], ["Ca", 0.0041, 0.1045, 0.9547], ["O", 0.1539, 0.892, 0.77], ["O", 0.1601, 0.5942, 0.709], ["O", 0.0646, 0.87, 0.2289], ["N", 0.4639, 0.4048, 0.9152], ["N", 0.7558, 0.9192, 0.3528]]}, "run_times": ["r²SCAN and HSE06 on the channel's crystal in our DFT code (8 atoms): 8 s on 16 vCPUs (Intel Xeon).", "melt and quench of the insulator on the channel with PET-MAD, 10 runs (295 atoms): 823 to 1,951 s each on 16 vCPUs (AMD EPYC, Intel Xeon).", "r²SCAN relaxation of the stack in our DFT code, 10 runs (391 atoms): 175 to 945 s each on 16 vCPUs (AMD EPYC, Intel Xeon).", "melt, quench and vibrations of the glass with PET-MAD, on its energy's gradient, 6 runs (121 atoms): 3,616 to 4,024 s each on 4 vCPUs (AMD EPYC).", "r²SCAN relaxation of the glass in our DFT code, 6 runs (121 atoms): 118 to 326 s each on 16 vCPUs (AMD EPYC, Intel Xeon).", "levels of the glass in our DFT code, once with HSE06 and twice with dielectric-dependent PBE0, 6 runs (121 atoms): 220 to 480 s each on 16 vCPUs (AMD EPYC, Intel Xeon)."]}